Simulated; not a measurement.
{"formula": "Cu2MoSe4", "space_group": "P-42m", "property": "point defect", "of": {"defect": "interstitial Se"}, "method": {"name": "DD-RSH-CAM supercell at one k-point, with the atoms held where r²SCAN+rVV10 left them after a search in PBEsol, and corrected for its size", "program": "VASP 6.6.1, with our DFT code for the band gap and the permittivities, and pydefect 0.10.1 for the correction"}, "notes": ["Charges from +2 to −2 were calculated, in a supercell of 56 atoms whose images lie 11.0 Å apart. There, at one mean-value k-point, away from Γ, VASP relaxed 16 defect structures with PBEsol, and then, with r²SCAN+rVV10, the best at each charge that the defect held. A relaxation stops, often at its first step in the second functional, once it is predicted to gain under 4 meV more in the first or 8 meV in the second, and that gain is counted. One that runs out of steps may have up to 50 meV left. The size correction (after Kumagai and Oba) uses a static permittivity of 6.4 to 8.6 by axis.", "Each charge's spin was chosen at a k-point that splits degenerate levels, and in PBEsol unless another came close there, so a higher one may be the true one. Only its likeliest places were calculated, so a lower one may have been missed. Only the nearest neighbours are listed, so longer bonds may be left out.", "The remaining notes are on the crystal's structure and ground state.", "r²SCAN+rVV10 puts Cu's and Ag's filled d levels too high, so such a compound's gap is typically 0.6 to 1.1 eV too narrow, and can close."], "caution": "Some of these results are doubtful; see the notes after them.", "values": {"host_band_gap_eV": 1.62, "stable_charges": [1, 0], "transition_levels": [{"charges": "+1/0", "above_valence_band_eV": 0.63, "below_conduction_band_eV": 0.99}]}, "structure": {"cell": {"a": 5.497, "c": 5.48}, "sites": [["Cu", "2e", 0.5, 0, 0], ["Mo", "1a", 0, 0, 0], ["Se", "4n", 0.2441, 0.2441, 0.2566]], "relaxed_in": "r²SCAN+rVV10", "starting_structure": "a calculated one from the Alexandria database"}, "ground_state": {"method": "r²SCAN+rVV10", "program": "our DFT code", "energy_above_hull_meV_per_atom": 45, "magnetic_order": "none"}, "notes_on_the_results": {"notes": ["VASP then ran DD-RSH-CAM on four of the defect's structures and on the perfect cell, with the atoms held. Those are the states that were stable in r²SCAN or might become so, and the hybrid hasn't tested any other charge. The valence-band top is the perfect cell's highest level, moved by r²SCAN's step from its k-point to the true top, and the gap of 1.6 eV is DD-RSH-CAM's by our DFT code. DD-RSH-CAM's share of exact exchange falls from 100% at short range to 14% at long range, which is the inverse of the crystal's electronic permittivity, and is half way between at 0.4 Å. Where a band edge is made of d levels whose shell isn't full, DD-RSH-CAM's gap can be far too wide: by 1 to 3 eV in the monoxides from MnO to NiO (Liu et al., 2020, J. Phys.: Condens. Matter 32, 015502). In our tests it is 0.7 eV too wide in TiO₂, whose shell is empty, and in LiCoO₂, whose cobalt has no moment, it is 6.5 eV where HSE06 gives 4.2. In our tests DD-RSH-CAM gives Cu₂O its measured gap, but makes those of CuCl, CuBr and CuI 0.5 to 0.8 eV too wide.", "As the Fermi level rises through the gap, the defect's charge goes from +1 to 0. (+1/0) lies 0.63 eV above the valence-band top and 0.99 eV below the conduction-band bottom. No negative state was found to be stable in the gap (though the crossing (0/−1) lies only 0.01 eV inside the conduction band).", "Counting from the valence-band top, the study from r²SCAN+rVV10's energies, in HSE06's gap of 1.4 eV, has (+1/0) at 0.42 eV. That puts (+1/0) 0.93 eV below HSE06's conduction-band bottom.", "At a charge of 0, it has 2 Cu at 2.37 to 2.40 Å, 1 Se at 2.37 Å and 1 Mo at 2.58 Å, and one Se atom has moved 1.2 Å away from it. At a charge of +1, with one unpaired electron and 57% of the atoms' spin on three Se and one Cu, it has 1 Se at 2.37 Å, 2 Cu at 2.39 to 2.54 Å and 1 Mo at 2.60 Å, and one Se atom has moved 1.0 Å away from it.", "At a charge of −1, DD-RSH-CAM leaves a force of 1.0 eV/Å, net of any in the perfect cell, on an atom of a localised state that misses being stable by 0.01 eV, so that state might gain up to some tenths of an eV by relaxing.", "The remaining notes are on the crystal's structure and ground state.", "Another structure of this formula, one built by analogy with a form of Cu₂WSe₄, in space group I-42m, lies 8 meV per atom below the crystal."], "on_the_method": {"known_error": "This sort of defect wasn't checked systematically, but donors' levels deeper than 0.1 eV were 0.4 eV from measured ones on average, and anion vacancies' 0.2 eV."}}, "run_times": {"this_property": ["Our DFT code, r²SCAN DFPT permittivity and Born charges with their ground state (7 atoms, 128 k-points, further k-points of its own for the field's response): 18 s on 16 vCPUs (AMD EPYC).", "Our DFT code, RPA@r²SCAN dielectric matrix at one q-point with its ground state (7 atoms, 2 k-points, 691 empty bands, 150 eV screening cutoff): 20 s on 16 vCPUs (Intel Xeon).", "Our DFT code, DD-RSH-CAM single point (7 atoms, 5×5×5 k-mesh): 68 s on 16 vCPUs (Intel Xeon).", "Our DFT code, DD-RSH-CAM's screened stand-in single point with band energies (7 atoms, 5×5×5 k-mesh, bands at 6 k-points): 2.1 min on 16 vCPUs (Intel Xeon).", "Our DFT code, r²SCAN single point, 2 runs (7 atoms): 7 s (54 k-points) and 14 s (250 k-points) on 4 vCPUs (AMD EPYC).", "Our DFT code, r²SCAN single point with band energies, 4 runs (7 atoms): from 11 s (108 k-points, bands at 4 k-points) to 22 s (128 k-points, bands at 99 k-points) on 4 vCPUs, summing to 61 s.", "Our DFT code, HSE06 single point with band energies (7 atoms, 5×5×5 k-mesh, bands at 6 k-points): 60 s on 16 vCPUs (AMD EPYC).", "Our DFT code, r²SCAN DFPT Γ-point phonons, permittivity and Born charges with their ground state (7 atoms, 128 k-points, further k-points of its own for the field's response): 34 s on 16 vCPUs (AMD EPYC).", "pydefect, finite-size charge corrections, 19 runs: 2 to 3 s each on 4 vCPUs, summing to 43 s.", "Its runs, timed or not, include those on the perfect crystal, and the semilocal search for the defect's structures."]}}